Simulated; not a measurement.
{"formula": "LaCuZn2", "space_group": "Cmcm", "property": "surface energy and work function", "of": {"face": "(0 0 1)", "terminations": ["half a plane of Zn, with Zn at 0.86 Å beneath it as cut", "half a plane of Zn, with LaCu at 1.33 Å beneath it as cut"]}, "method": {"name": "r²SCAN on a slab", "program": "dft", "known_error": "In our r²SCAN tests, work functions were 0.2 eV too low on average and up to 0.7 (37 faces of 16 crystals), and five elements' mean surface energies within 21% of measurement; compounds' are untested."}, "notes": ["The surface stress is rough: in our test on one face of a metal, it went from 0.8 to 1.9 N/m with the mesh and the thickness.", "The cut leaves half of one plane on each side, and a face that ends in a whole plane can have very different values.", "The cut breaks 20.9 La–Zn (3.08 to 3.33 Å), 11.6 Cu–Zn (2.59 to 2.67 Å), 9.3 Zn–Zn (2.66 to 3.16 Å) and 4.6 La–La (3.80 Å) bonds per nm², for the two new faces together.", "The slab's two sides differ, so its energy and stress are their means, and any pair of numbers is in the order of the terminations.", "The slab is bare and stoichiometric. A learned potential (PET-OMat) chose its cut and starting positions, from which r²SCAN relaxed it, with its middle held. A reconstruction may have been missed, and no other thickness was tried."], "values": {"mean_surface_energy_J_per_m2": 1.16, "work_function_eV": [3.95, 3.3], "mean_tensile_surface_stress_averaged_over_directions_N_per_m": 0.4, "outer_atoms_move_out_from_slab_middle_A": [{"Zn": -0.36}, {"Zn": -0.28}]}, "structure": {"cell": {"a": 4.403, "b": 9.796, "c": 7.039}, "sites": [["La", "4c", 0, 0.0733, 0.25], ["Cu", "4c", 0, 0.784, 0.25], ["Zn", "8f", 0, 0.3573, 0.0608]], "relaxed_in": "r²SCAN", "starting_structure": "a calculated one from the Alexandria database", "slab": {"atoms": 32, "thickness_A": 14.1, "surface_cell": {"a": 4.4, "b": 9.8, "gamma": 90.0}}}, "ground_state": {"method": "r²SCAN", "program": "dft", "energy_above_hull_meV_per_atom": 21, "magnetic_order": "none"}, "notes_on_the_results": {"notes": ["Another cut of this face gives 1.18 J/m², as the mean of its two sides.", "Another cut of this face gives 1.24 J/m²."]}, "run_times": {"this_property": ["The learned potential PET-OMat, first guess at the structure, which DFT may not use (8 atoms): 13 s on 4 vCPUs (AMD EPYC).", "The learned potential PET-OMat, screening and relaxations of candidate slabs, 3 runs (at most 112 atoms): from 32 s (1 face) to 3.3 min (13 faces) on 16 vCPUs, summing to 4.5 min.", "r²SCAN relaxation in a fixed cell, 5 runs (cell with vacuum): from 20 s (16 atoms, 81 k-points, 5 steps) to 63 s (32 atoms, 36 k-points, 5 steps) on 16 vCPUs, summing to 3.6 min.", "r²SCAN single point, 9 runs: from 12 s (8 atoms, 1,690 k-points) to 63 s (32 atoms, 78 k-points, cell with vacuum) on 16 vCPUs, summing to 4.7 min.", "Together these used 3.4 vCPU-hours.", "These runs were for 5 cuts of its faces together."]}}